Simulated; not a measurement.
{"formula": "Ti3Cu3O", "space_group": "Fd-3m", "property": "orbital make-up of the electronic states", "method": {"name": "r²SCAN, with Löwdin's projections of the states", "program": "our DFT code", "known_error": "In our tests on 61 crystals, our DFT code and VASP agreed within 0.05 eV on a centre and 1 point on a share nine times in ten, but another choice of orbitals often changes a share by 10 to 60% of itself, and typically moves a centre by 0.1 eV, or by 0.3 for an early metal's d and 0.7 for a metal's p."}, "notes": ["Our DFT code projects the states on free atoms' orbitals, made orthogonal by Löwdin's method, and our own script averages over energy, so counts and shares are approximate.", "A shell's centre is the mean energy of the middle 80% of its filled states, over all its element's atoms, and its marks are the means around their 10% and 90% points. Its count includes its share of the bonds, so a formally empty shell has one too.", "What a shell has below the lowest energy that is counted, as in the 2s bands of N, O and F, is left out, so its count can be short.", "Energies are from the Fermi level, and states are counted down to −12 eV. A shell may have gaps between its marks, so its centre is a mean and needn't be a level. Weight in a distant band can pull a mark far out, and the centre too.", "Densities of states are of both spins, and are converged to about 5%, except beside narrow peaks and in dips. Those at the Fermi level are averaged over about 0.1 eV, so beside a steep edge they take in its tail.", "The rest of the states lies in shells that aren't named, such as most elements' outer s, or in no orbital, as between the atoms. Most metals' empty p shells aren't projected on, so their neighbours' counts and shares take in part of that weight.", "The remaining notes are on the crystal's structure and ground state.", "r²SCAN binds monovalent Cu in oxides too weakly against divalent Cu and the metal, by about 0.1 eV for each Cu atom in our test against measurement. So it makes Cu₂O unstable against CuO and Cu, though the real one is stable."], "caution": "The crystal's structure or ground state is in some doubt; see the notes after the results.", "structure": {"origin_choice": 2, "cell": {"a": 11.166}, "sites": [["Ti", "48f", 0.439, 0.125, 0.125], ["Cu", "16c", 0, 0, 0], ["Cu", "32e", 0.2087, 0.2087, 0.2087], ["O", "16d", 0.5, 0.5, 0.5]], "relaxed_in": "r²SCAN", "starting_structure": "a measured one from the Crystallography Open Database"}, "values": {"filled_shells": {"Ti 3d": {"electrons_per_atom": 2.9, "centre_eV": -1.92, "lower_mark_eV": -6.3, "upper_mark_eV": -0.3}, "Cu 3d": {"electrons_per_atom": 9.7, "centre_eV": -3.36, "lower_mark_eV": -4.5, "upper_mark_eV": -2.1}, "O 2p": {"electrons_per_atom": 4.9, "centre_eV": -7.73, "lower_mark_eV": -8.4, "upper_mark_eV": -6.6}}, "states_at_the_fermi_level_per_eV_per_atom": 0.61, "mean_states_per_eV_per_atom_in_ranges_from_the_fermi_level": {"−1.5 to 0 eV": 0.64, "−0.3 to 0 eV": 0.69, "0 to 0.3 eV": 0.81, "0 to 1.5 eV": 0.72}, "shares_at_the_fermi_level_percent": {"Ti 3d": 71, "Cu 3d": 10, "O 2p": 1, "the rest": 18}, "states_at_the_fermi_level_per_eV_per_atom_of_its_element": {"Ti 3d": 1.01, "Cu 3d": 0.15, "O 2p": 0.04}}, "ground_state": {"method": "r²SCAN", "program": "our DFT code", "energy_above_hull_meV_per_atom": 5, "magnetic_order": "ferromagnetic"}, "notes_on_the_results": {"notes": ["Within 1.5 eV of the Fermi level the density of states, per eV and atom and averaged over about 0.1 eV, is highest (0.99) at +0.30 eV. Within 1.5 eV of the Fermi level it is lowest (0.28) at −1.35 eV.", "The remaining notes are on the crystal's structure and ground state.", "DFT often gives a metal weak moments that the real one lacks, so this one's may not be real."]}, "run_times": {"this_property": ["Our DFT code, r²SCAN single point with density of states (28 atoms, 6×6×6 k-mesh, 10×10×10 k-mesh for the density of states, spin-polarised): 92 s on 16 vCPUs (AMD EPYC)."]}}